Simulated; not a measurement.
{"conductor": "Ir (fcc)", "boundary": "Σ3 (112)[1-10] symmetric tilt boundary", "disorientation_deg": 60.0, "guest": "Al", "series": ["The resistance that guests add to the Σ3 (112)[1-10] symmetric tilt boundary of Ir (fcc)", "The resistance that Al adds to conductors' grain boundaries"], "method": "Landauer transmission at zero bias between two semi-infinite perfect crystals, from plane-wave PAW DFT in our DFT code, in r²SCAN, PBEsol, LAK (the meta-GGA of Lebeda, Aschebrock and Kümmel) and PBEsol+SOC (with spin–orbit coupling), all on one structure. The junction's potential comes from a slab of 62 atoms, with about 15 Å or more of each crystal, k-points that span 38 Å or more, a Gaussian smearing of 0.1 eV and no search for lower electronic states. Each crystal's potential comes from a bulk run of its own. The plane waves fade out smoothly around 570 eV in r²SCAN, 330 eV in PBEsol, 570 eV in LAK and 330 eV in PBEsol+SOC. The conductance per area, G, is averaged over the electrons' energies at 300 K, with the atoms at rest, and is summed over 949 inequivalent k-points in r²SCAN, which the program refined. With G₁ and G₂ the perfect crystals' ballistic conductances, the specific resistance is 1/G − (1/G₁ + 1/G₂)/2, a formula that takes the arriving electrons' directions to be randomised. 1 fΩ m² is 10⁻¹⁵ Ω m². Those sizes and methods are of the cell with 5.52 guests per nm². The clean boundary has the same cutoffs, in its own repeat.", "structure_found_by": "The clean boundary is flat, ordered and at 0 K. 2,336 trials on interatomic potentials, ranked by the learned potential PET-MAD, proposed its forms. r²SCAN relaxed the best in a periodic bicrystal, whose boundaries are about 13 Å apart, and this is the lowest that ended soundly, or the simplest that ties with it. It was then set between two perfect crystals at r²SCAN's lattice, which were held at the offset of that bicrystal's grains, and r²SCAN relaxed the 19 Å between them again, in a slab with about 7 Å or more of each. At 1.38 guests per nm², a learned potential proposed the guest's sites, r²SCAN relaxed 5 of them, and the lowest sound one was taken. Each denser cell starts from that site in a smaller repeat, with no new search, so it needn't be the lowest form at its coverage, and whether it would form wasn't calculated. Every cell was relaxed as a bicrystal with guests at one of its two boundaries, whose grains could part and slide, and then between perfect crystals as the clean one was. The guests are an ordered array, and not a random one. The dilute guest had no moment over 0.1 μB, so no cell has spin.", "tests": "On 15 ordered grain boundaries in 11 conductors, 25 Å of each crystal in the slab changed the resistance by at most 0.5%. Relaxing a region about 10 Å thicker around each of those boundaries changed its resistance by at most 2%. As a second code, SIESTA with TBtrans repeated 200 of our smaller ordered boundaries in PBEsol, on the same structures and by the same formula. Of those, 95 had a guest, and 183 were drawn at random. It gave no result on 2 more. Our DFT code's whole resistance differed from SIESTA's by a median 1.3%, and by at most 20%. In seven null tests, in which the guest was the host's own atom in a shaken supercell, the resistance came within 1.5% of the clean boundary's, and our margin for a real change is twice that. Without the refined run, what the guests add in the main method moved by a median 0.2% of the clean boundary's resistance, and by at most 3%, in 51 cells of 19 cases. A null test at copper's coherent twin was then 3.6% off, so without that run the margin is 7% at a boundary that reflects under a tenth.", "lab_check": "We found no usable measurement of what a known amount of an impurity adds to a boundary's resistance. On elemental metals' clean boundaries this method missed its lab check, as in earlier studies, since real polycrystals resisted up to several times as much.", "the_dilute_site": {"about": "In r²SCAN, PBEsol and RPBE, on r²SCAN's structures, scaled to each method's lattice, at a fixed length and at 0 K. A negative energy favours the boundary over the guest's lowest site in the bulk. In 20 tests, twice the area moved such an energy by about 0.04 eV on average (3 to 6% of the mean size), and by 0.2 eV at most. The lab check above isn't of these energies.", "sort": "in place of Ir", "distance_from_the_boundary's_plane_A": 1.34, "segregation_energy_eV": {"r²SCAN": -0.08, "PBEsol": -0.1, "RPBE": -0.08}}, "by_coverage": [{"guests_per_nm2": 1.38, "guests'_spacing_along_their_rows_and_between_those_A": [8.6, 8.4], "doubts": ["Some of these results are doubtful; see the notes after them."], "results": {"r²SCAN": {"specific_resistance_fOhm_m2": 0.652, "conductance_per_fOhm_m2": 0.8667, "perfect_crystal's_ballistic_conductance_per_fOhm_m2": 1.99, "percent_of_channels_reflected": 56.5, "program's_estimate_of_the_k_sum's_error_in_the_conductance_percent": 0.9}, "PBEsol": {"specific_resistance_fOhm_m2": 0.637, "conductance_per_fOhm_m2": 0.8819, "perfect_crystal's_ballistic_conductance_per_fOhm_m2": 2.01, "percent_of_channels_reflected": 56.2, "program's_estimate_of_the_k_sum's_error_in_the_conductance_percent": 0.8}, "LAK": {"specific_resistance_fOhm_m2": 0.685, "conductance_per_fOhm_m2": 0.8369, "perfect_crystal's_ballistic_conductance_per_fOhm_m2": 1.96, "percent_of_channels_reflected": 57.3, "program's_estimate_of_the_k_sum's_error_in_the_conductance_percent": 1.0}, "PBEsol+SOC": {"specific_resistance_fOhm_m2": 0.669, "conductance_per_fOhm_m2": 0.837, "perfect_crystal's_ballistic_conductance_per_fOhm_m2": 1.9, "percent_of_channels_reflected": 56.0, "program's_estimate_of_the_k_sum's_error_in_the_conductance_percent": 0.8}}, "clean_boundary's_specific_resistance_fOhm_m2": {"r²SCAN": 0.575, "PBEsol": 0.563, "LAK": 0.603, "PBEsol+SOC": 0.602}, "added_resistance_fOhm_m2": {"r²SCAN": 0.077, "PBEsol": 0.074, "LAK": 0.082, "PBEsol+SOC": 0.067}, "added_as_percent_of_the_clean": {"r²SCAN": 13, "PBEsol": 13, "LAK": 14, "PBEsol+SOC": 11}, "agreement": "All 4 methods with a value have it raise the resistance, by 11% to 14%.", "in_r²SCAN": {"guest's_neighbours_within_1.25_times_its_shortest_bonds_A": {"Ir": [2.59, 2.59, 2.64, 2.64, 2.68, 2.68, 2.68, 2.73, 2.73, 2.76, 2.76]}, "widening_over_the_clean_boundary_A": -0.02, "grains'_slide_from_the_start_A": 0.0, "largest_change_in_a_distance_under_3.5_A_from_the_start_A": 0.01, "guest's_Bader_charge_e": 2.3}, "notes_on_the_results": {"doubts": ["In r²SCAN and PBEsol and LAK and PBEsol+SOC this cell or the clean one lacks the second, refined self-consistent run, so their difference is less sure."]}}, {"guests_per_nm2": 2.76, "guests'_spacing_along_their_rows_and_between_those_A": [5.4, 6.7], "doubts": ["Some of these results are doubtful; see the notes after them."], "results": {"r²SCAN": {"specific_resistance_fOhm_m2": 0.724, "conductance_per_fOhm_m2": 0.8169, "perfect_crystal's_ballistic_conductance_per_fOhm_m2": 2.0, "percent_of_channels_reflected": 59.1, "program's_estimate_of_the_k_sum's_error_in_the_conductance_percent": 0.8}, "PBEsol": {"specific_resistance_fOhm_m2": 0.707, "conductance_per_fOhm_m2": 0.8307, "perfect_crystal's_ballistic_conductance_per_fOhm_m2": 2.01, "percent_of_channels_reflected": 58.7, "program's_estimate_of_the_k_sum's_error_in_the_conductance_percent": 0.8}, "LAK": {"specific_resistance_fOhm_m2": 0.762, "conductance_per_fOhm_m2": 0.7873, "perfect_crystal's_ballistic_conductance_per_fOhm_m2": 1.97, "percent_of_channels_reflected": 60.0, "program's_estimate_of_the_k_sum's_error_in_the_conductance_percent": 0.8}, "PBEsol+SOC": {"specific_resistance_fOhm_m2": 0.727, "conductance_per_fOhm_m2": 0.7983, "perfect_crystal's_ballistic_conductance_per_fOhm_m2": 1.9, "percent_of_channels_reflected": 58.0, "program's_estimate_of_the_k_sum's_error_in_the_conductance_percent": 0.8}}, "clean_boundary's_specific_resistance_fOhm_m2": {"r²SCAN": 0.575, "PBEsol": 0.563, "LAK": 0.603, "PBEsol+SOC": 0.602}, "added_resistance_fOhm_m2": {"r²SCAN": 0.149, "PBEsol": 0.144, "LAK": 0.159, "PBEsol+SOC": 0.125}, "added_as_percent_of_the_clean": {"r²SCAN": 26, "PBEsol": 26, "LAK": 26, "PBEsol+SOC": 21}, "agreement": "All 4 methods with a value have it raise the resistance, by 21% to 26%.", "in_r²SCAN": {"guest's_neighbours_within_1.25_times_its_shortest_bonds_A": {"Ir": [2.6, 2.6, 2.64, 2.64, 2.68, 2.69, 2.69, 2.72, 2.72, 2.74, 2.74]}, "widening_over_the_clean_boundary_A": -0.03, "grains'_slide_from_the_start_A": 0.03, "largest_change_in_a_distance_under_3.5_A_from_the_start_A": 0.06, "guest's_Bader_charge_e": 2.3}, "notes_on_the_results": {"doubts": ["In r²SCAN and PBEsol and LAK and PBEsol+SOC this cell or the clean one lacks the second, refined self-consistent run, so their difference is less sure."]}}, {"guests_per_nm2": 5.52, "guests'_spacing_along_their_rows_and_between_those_A": [2.7, 6.7], "doubts": ["Some of these results are doubtful; see the notes after them."], "results": {"r²SCAN": {"specific_resistance_fOhm_m2": 0.771, "conductance_per_fOhm_m2": 0.7862, "perfect_crystal's_ballistic_conductance_per_fOhm_m2": 2.0, "percent_of_channels_reflected": 60.6, "program's_estimate_of_the_k_sum's_error_in_the_conductance_percent": 0.7}, "PBEsol": {"specific_resistance_fOhm_m2": 0.745, "conductance_per_fOhm_m2": 0.8051, "perfect_crystal's_ballistic_conductance_per_fOhm_m2": 2.01, "percent_of_channels_reflected": 60.0, "program's_estimate_of_the_k_sum's_error_in_the_conductance_percent": 0.8}, "LAK": {"specific_resistance_fOhm_m2": 0.809, "conductance_per_fOhm_m2": 0.7591, "perfect_crystal's_ballistic_conductance_per_fOhm_m2": 1.97, "percent_of_channels_reflected": 61.4, "program's_estimate_of_the_k_sum's_error_in_the_conductance_percent": 0.8}, "PBEsol+SOC": {"specific_resistance_fOhm_m2": 0.777, "conductance_per_fOhm_m2": 0.7677, "perfect_crystal's_ballistic_conductance_per_fOhm_m2": 1.9, "percent_of_channels_reflected": 59.6, "program's_estimate_of_the_k_sum's_error_in_the_conductance_percent": 0.8}}, "clean_boundary's_specific_resistance_fOhm_m2": {"r²SCAN": 0.575, "PBEsol": 0.563, "LAK": 0.603, "PBEsol+SOC": 0.602}, "added_resistance_fOhm_m2": {"r²SCAN": 0.197, "PBEsol": 0.183, "LAK": 0.206, "PBEsol+SOC": 0.175}, "added_as_percent_of_the_clean": {"r²SCAN": 34, "PBEsol": 32, "LAK": 34, "PBEsol+SOC": 29}, "agreement": "All 4 methods with a value have it raise the resistance, by 29% to 34%.", "in_r²SCAN": {"guest's_neighbours_within_1.25_times_its_shortest_bonds_A": {"Ir": [2.57, 2.57, 2.61, 2.61, 2.64, 2.64, 2.7, 2.7, 2.71], "Al": [2.72, 2.72]}, "widening_over_the_clean_boundary_A": -0.07, "grains'_slide_from_the_start_A": 0.02, "largest_change_in_a_distance_under_3.5_A_from_the_start_A": 0.07, "guest's_Bader_charge_e": 2.27}, "notes_on_the_results": {"doubts": ["In r²SCAN and PBEsol and LAK and PBEsol+SOC this cell or the clean one lacks the second, refined self-consistent run, so their difference is less sure."]}}], "the_boundary": {"about": "In r²SCAN, for the clean boundary in the periodic bicrystal. A bond joins atoms within 3.28 Å. An atom is disturbed if its neighbours lie, as a root mean square, over a tenth of the shortest bond from their places in either grain.", "lattice_constants_A": [3.845, 3.845, 3.845], "energy_J_m2": 0.97, "excess_volume_A3_per_A2": 0.23, "repeat's_area_A2": 18.1, "the_boundary's_plane_is": "a glide plane", "disturbed_atoms_per_nm2": 33.1, "net_bonds_missing_per_nm2": 22.1, "shortest_distances_A": {"bicrystal": {"Ir–Ir": 2.62}, "bulk": {"Ir–Ir": 2.72}}}, "structure_at_5.52_guests_per_nm2": {"guest's_place_among_the_atoms_between_counted_from_0": 10, "repeat_in_the_plane_A": [[2.7188, 0.0, 0.0], [0.0, 6.6597, 0.0]], "lower_crystal": {"fills_the_heights_below_A": 3.25, "vectors_A": [[-2.7188, 0.0, 0.0], [0.0, -6.6597, 0.0], [1.3594, -2.2199, 0.7849]], "atoms_A": [["Ir", 2.037, 3.885, 6.782]]}, "atoms_between_A": [["Ir", 2.037, 6.099, 3.65], ["Ir", 0.678, 3.876, 4.431], ["Ir", 2.037, 1.651, 5.205], ["Ir", 0.678, 6.099, 6.012], ["Ir", 2.037, 3.884, 6.766], ["Ir", 0.678, 1.675, 7.553], ["Ir", 2.037, 6.083, 8.386], ["Ir", 0.678, 3.876, 9.15], ["Ir", 2.037, 1.637, 9.903], ["Ir", 0.678, 6.114, 10.744], ["Al", 2.037, 3.88, 11.418], ["Ir", 0.678, 1.786, 12.174], ["Ir", 0.678, 5.071, 13.247], ["Ir", 2.037, 0.584, 14.076], ["Ir", 0.678, 2.799, 14.752], ["Ir", 2.037, 5.004, 15.542], ["Ir", 0.678, 0.578, 16.399], ["Ir", 2.037, 2.799, 17.123], ["Ir", 0.678, 5.008, 17.921], ["Ir", 2.037, 0.564, 18.724], ["Ir", 0.678, 2.791, 19.479], ["Ir", 2.037, 5.008, 20.284], ["Ir", 0.678, 0.569, 21.075], ["Ir", 2.037, 2.789, 21.839]], "upper_crystal": {"fills_the_heights_above_A": 22.246, "vectors_A": [[2.7188, 0.0, 0.0], [0.0, 6.6597, 0.0], [-1.3594, 2.2199, 0.7849]], "atoms_A": [["Ir", 2.037, 0.571, 18.714]]}}, "run_times": ["r²SCAN relaxation between two leads, in our DFT code, 2 runs (42 atoms): 56 to 177 s each on 16 vCPUs (AMD EPYC, Intel Xeon 6975P-C).", "r²SCAN relaxation of a bicrystal and its third vector, in our DFT code, 2 runs (128 atoms): 101 to 381 s each on 32 vCPUs (AMD EPYC 9755, Intel Xeon).", "r²SCAN relaxation between two leads, in our DFT code, 2 runs (84 to 168 atoms): 265 to 1,266 s each on 32 vCPUs (AMD EPYC 9755).", "r²SCAN transmission in our DFT code, 2 runs (124 to 248 atoms): 114 to 336 s each on one H100.", "PBEsol transmission in our DFT code, 2 runs (124 to 248 atoms): 98 to 258 s each on one H100.", "LAK transmission in our DFT code, 2 runs (124 to 248 atoms): 110 to 366 s each on one H100.", "PBEsol+SOC transmission in our DFT code, 2 runs (124 to 248 atoms): 442 to 1,621 s each on one H100.", "r²SCAN transmission in our DFT code, 2 runs (62 atoms): 892 to 1,380 s each on 16 vCPUs (Intel Xeon 6975P-C, Intel Xeon Platinum 8488C).", "PBEsol transmission in our DFT code, 2 runs (62 atoms): 503 to 1,084 s each on 16 vCPUs (AMD EPYC 9755, Intel Xeon).", "LAK transmission in our DFT code, 2 runs (62 atoms): 877 to 1,481 s each on 16 vCPUs (Intel Xeon 6975P-C, Intel Xeon Platinum 8488C).", "PBEsol+SOC transmission in our DFT code, 2 runs (62 atoms): 1,005 to 6,132 s each on 32 vCPUs (AMD EPYC, Intel Xeon).", "r²SCAN relaxation of a bicrystal and its third vector, in our DFT code, 4 runs (32 to 64 atoms): 42 to 521 s each on 16 vCPUs (Intel Xeon, Intel Xeon 6975P-C)."]}